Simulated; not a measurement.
{"fragment": "Mo(NH2)(HI)", "formula": "MoH3NI", "face": "β-Mo₂N(001)", "about": "Part of a network of reactions for the thermal atomic layer deposition of Mo2N on itself. The slab was cut from the crystal at rev-vdW-DF2's lattice (a = 4.244, c = 7.987 Å), and is 10.3 Å thick, with its lowest 67% of atoms held and Mo and N outermost. In rev-vdW-DF2 it had the lowest surface energy of 12 endings with the film's own formula, of 8 low-index faces that aren't polar, each in its smallest cell. In rev-vdW-DF2's tests of this slab with Cl, CO and an adatom, a finer k-mesh than the energies' moved an energy of adsorption by up to 0.03 eV (1.3%), a wider cell (where the site was the same) by 0.01 eV (0.4%), and more held layers by 0.01 eV (0.6%), where the percentages are of those energies' mean size. In rev-vdW-DF2 3.5% of the bulk crystal's phonon modes are imaginary, down to 125i cm⁻¹, so it may distort, though this slab didn't. By that functional's static energies this ending would take up more N wherever the film is stable, so a lone fragment here binds to a face that would probably be partly covered. Vibrations are taken on a rigid slab, so by the reduced mass the stretch of a bond to one of its N, other than H's, can be a quarter or more too low. The film is taken to be this form of the crystal, though it may grow in another, or be amorphous.", "method": "Plane-wave PAW DFT. rev-vdW-DF2 made the structures and vibrations, from starts that learned potentials proposed, and r²SCAN+rVV10, optB88-vdW and RPBE are single points on those structures. optB88-vdW is close kin to rev-vdW-DF2, so their agreement shows little, and RPBE has no dispersion, so it binds large fragments too weakly. A star marks what is adsorbed. Each fragment is alone in its cell on a clean face, where a film that grows is crowded and rough. Energies are electronic, with no zero-point energy unless they say so. The slab is Mo72N36, with its lowest 72 atoms held, in a cell of 1.08 nm² by 27.5 Å, with a dipole correction. Its k-mesh is 2×2 shifted for structures and 3×3 shifted for energies, which are extrapolated from a Gaussian smearing of 0.2 eV. Each energy had a search for lower electronic states. rev-vdW-DF2's also tested for a magnet, and the other methods have spin only where it found one. Free molecules and solids were relaxed in rev-vdW-DF2 too, in cells and meshes of their own, and each method has one cutoff for them and the slab. Atoms count as bonded within 1.22 times the sum of their covalent radii plus 0.1 Å, and hollows of different stacking aren't told apart. Wavenumbers are with the slab held still, so by the reduced mass the stretch of a bond to one of its atoms is too low, by up to about half where that atom is much the lighter.", "search": "The learned potential PET-MAD relaxed 112 starts, which were made by docking it at random sites. It then tried 64 changes to the lowest. Another learned potential relaxed 144 more starts. DFT relaxed 5 of the proposed structures.", "known_errors": ["Against 9 binding energies of H, O and small molecules on Ru, Rh and Ir, derived from measurements, the mean absolute error was 0.33 eV (29% of the mean size) in rev-vdW-DF2, 0.49 (43%) in r²SCAN+rVV10, 0.33 (29%) in optB88-vdW and 0.29 (25%) in RPBE. In rev-vdW-DF2, all of them were too strong. RPBE's error is mostly that of NH₃ and two alkanes, which it binds too weakly or not at all. In rev-vdW-DF2, 7 differences between them of over 0.2 eV (0.61 on average) were 25% off, and 100% had the right sign. So rev-vdW-DF2 missed our pass mark (0.2 eV and 25%, with differences under 50% off and 85% right in sign). Trends between faces are barely tested. No measured case had a halogen, a precursor or a large ligand, or was on Mo or a compound.", "In all 26 whole reactions that were checked against tabulated enthalpies (of metal halides, carbonyls and RuO₄), all four methods put the way from the gaseous precursor to the film too far uphill, by a mean 1.6 to 1.9 eV a molecule (47% to 57% of the mean size). Their spread doesn't show this error, and how it's shared among the steps is unknown.", "A random 75 early fragments were searched again, about three times as hard and from another seed. In rev-vdW-DF2 that found a state over 0.1 eV lower (3% of a mean formation energy) in 6 of them, by at most 0.8 eV. The larger ones among them had had about 50 to 65 starts on PET-MAD, where later ones have 112."], "first_starts_that_became_something_else_on_PET-MAD": {"Mo(NH2)I* + H*": 70, "Mo(NH2)* + HI*": 9, "Mo(NH2)* + H* + I*": 9, "MoH(NH2)I*": 7}, "formation_energy_eV": {"reaction": "Mo(solid) + HI(g) + NH3(g) → Mo(NH2)(HI)* + 0.5 H2(g)", "rev-vdW-DF2": -0.45, "r²SCAN+rVV10": -0.48, "optB88-vdW": -0.63, "RPBE": 0.57, "range": "1.20 eV, 225% of their mean size (0.18 eV without RPBE)", "signs": "differ, but only by RPBE's"}, "in_rev-vdW-DF2": {"bonded": "Mo to 4 Mo; I to 1 Mo; N to 1 Mo", "bonds_to_the_slab_Å": {"Mo1–Mo(s)": [2.27, 2.73, 2.95, 3.2], "I2–Mo(s)": [3.3], "N4–Mo(s)": [2.15]}, "own_bonds_Å": {"Mo1–I2": 2.76, "I2–H3": 1.76, "Mo1–N4": 2.09, "N4–H5": 1.03, "N4–H6": 1.03}, "bader_charge_e": -0.24, "bader_charges_e": {"Mo1": 0.45, "I2": -0.05, "H3": -0.15, "N4": -1.2, "H5": 0.36, "H6": 0.35}, "work_function_eV": {"clean": 4.15, "with_it": 3.75}, "d_band_centre_of_the_bonded_atoms_when_clean_eV": -0.3, "largest_move_of_a_slab_atom_Å": 0.28, "wavenumbers_cm-1": "32 41 75 106 166 189 219 296 404 441 498 603 694 714 1452 1472 3308 3402", "poses_and_their_eV_above_it_on_the_structures_mesh": [["Mo to 4 Mo; I to 1 Mo; N to 1 Mo", 0.0], ["Mo to 5 Mo; N to 1 Mo", 0.06], ["Mo to 4 Mo; N to 1 Mo", 0.13], ["Mo to 4 Mo; N to 1 Mo", 0.18]], "structure_Å": "Mo1 0.00 0.00 1.64; I2 -1.97 1.50 2.86; H3 -2.40 0.65 4.34; N4 1.77 -1.08 1.94; H5 2.55 -0.62 2.42; H6 1.60 -2.00 2.37; Mo(s) 1.92 1.70 -0.27; Mo(s) -0.94 -1.13 -0.09; Mo(s) -0.89 1.78 -0.24; Mo(s) 1.98 -1.18 -0.20"}, "run_times": ["a search for a fragment's poses with the learned potential PET-MAD (114 atoms): 739 s on 16 vCPUs (AMD EPYC).", "relaxations with a learned potential, and not DFT (114 atoms): 22 s on one shared H100.", "rev-vdW-DF2 relaxation of a slab, 6 runs (108 to 114 atoms): 56 to 1,155 s each on 16 vCPUs (AMD EPYC, Intel Xeon).", "rev-vdW-DF2 single point on a slab, with a search for lower electronic states, 4 runs (108 to 114 atoms): 31 to 1,487 s each on 16 vCPUs (AMD EPYC, Intel Xeon).", "r²SCAN+rVV10 single point on a slab, with a search for lower electronic states, 2 runs (108 to 114 atoms): 227 to 239 s each on 16 vCPUs (AMD EPYC).", "optB88-vdW single point on a slab, with a search for lower electronic states, 2 runs (108 to 114 atoms): 95 to 166 s each on 16 vCPUs (Intel Xeon).", "RPBE single point on a slab, with a search for lower electronic states, 2 runs (108 to 114 atoms): 122 to 168 s each on 16 vCPUs (Intel Xeon).", "rev-vdW-DF2 force constants of an adsorbate by finite differences in the DFT code (114 atoms): 1,305 s on 16 vCPUs (AMD EPYC)."]}